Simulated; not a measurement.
{"formula": "ZrTi3Pd12", "space_group": "P4/mmm", "property": "orbital make-up of the electronic states", "method": {"name": "r²SCAN, with Löwdin's projections of the states", "program": "our DFT code", "known_error": "In our tests on 61 crystals, our DFT code and VASP agreed within 0.05 eV on a centre and 1 point on a share nine times in ten, but another choice of orbitals often changes a share by 10 to 60% of itself, and typically moves a centre by 0.1 eV, or by 0.3 for an early metal's d and 0.7 for a metal's p."}, "notes": ["Our DFT code projects the states on free atoms' orbitals, made orthogonal by Löwdin's method, and our own script averages over energy, so counts and shares are approximate.", "A shell's centre is the mean energy of the middle 80% of its filled states, over all its element's atoms, and its marks are the means around their 10% and 90% points. Its count includes its share of the bonds, so a formally empty shell has one too.", "Energies are from the Fermi level, and states are counted down to −12 eV, or −17 for Zr 4d and Ti 3d. A shell may have gaps between its marks, so its centre is a mean and needn't be a level. Weight in a distant band can pull a mark far out, and the centre too.", "Densities of states are of both spins, and are converged to about 5%, except beside narrow peaks and in dips. Those at the Fermi level are averaged over about 0.1 eV, so beside a steep edge they take in its tail.", "The rest of the states lies in shells that aren't named, such as most elements' outer s, or in no orbital, as between the atoms. Most metals' empty p shells aren't projected on, so their neighbours' counts and shares take in part of that weight."], "values": {"filled_shells": {"Zr 4d": {"electrons_per_atom": 2.8, "centre_eV": -3.87, "lower_mark_eV": -5.9, "upper_mark_eV": -1.3}, "Ti 3d": {"electrons_per_atom": 2.7, "centre_eV": -3.11, "lower_mark_eV": -5.6, "upper_mark_eV": -0.8}, "Pd 4d": {"electrons_per_atom": 9.3, "centre_eV": -3.88, "lower_mark_eV": -5.7, "upper_mark_eV": -1.9}}, "states_at_the_fermi_level_per_eV_per_atom": 0.3, "mean_states_per_eV_per_atom_in_ranges_from_the_fermi_level": {"−1.5 to 0 eV": 0.43, "−0.3 to 0 eV": 0.13, "0 to 0.3 eV": 1.25, "0 to 1.5 eV": 1.37}, "shares_at_the_fermi_level_percent": {"Ti 3d": 72, "Pd 4d": 15, "Zr 4d": 4, "the rest": 9}, "states_at_the_fermi_level_per_eV_per_atom_of_its_element": {"Zr 4d": 0.21, "Ti 3d": 1.14, "Pd 4d": 0.061}}, "structure": {"cell": {"a": 3.924, "c": 15.645}, "sites": [["Zr", "1a", 0, 0, 0], ["Ti", "1b", 0, 0, 0.5], ["Ti", "2g", 0, 0, 0.254], ["Pd", "1c", 0.5, 0.5, 0], ["Pd", "1d", 0.5, 0.5, 0.5], ["Pd", "2h", 0.5, 0.5, 0.2533], ["Pd", "4i", 0, 0.5, 0.1301], ["Pd", "4i", 0, 0.5, 0.3765]], "relaxed_in": "r²SCAN", "starting_structure": "a calculated one from the Alexandria database"}, "ground_state": {"method": "r²SCAN", "program": "our DFT code", "energy_above_hull_meV_per_atom": 14, "magnetic_order": "none"}, "notes_on_the_results": {"notes": ["Within 1.5 eV of the Fermi level the density of states, per eV and atom and averaged over about 0.1 eV, is highest (2.28) at +0.30 eV. It stays above half of that from +0.12 to +1.03 eV. Within 1.5 eV of the Fermi level it is lowest (0.066) at −0.30 eV."]}, "run_times": {"this_property": ["Our DFT code, r²SCAN single point with density of states (16 atoms, 243 k-points, 1,445-point k-mesh for the density of states): 53 s on 16 vCPUs (Intel Xeon)."]}}